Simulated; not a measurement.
{"formula": "Ag2CdSiTe2Se2", "space_group": "Fmm2", "property": "surface energy and band edges", "of": {"face": "(0 0 1)", "terminations": ["half a plane of Ag, with 2 Se at 1.44 Å beneath it as cut", "half a plane of Ag, with 2 Te at 1.77 Å beneath it as cut"]}, "method": {"name": "r²SCAN+rVV10 on a slab", "program": "dft"}, "notes": ["The cut leaves half of one plane on each side, and a face that ends in a whole plane can have very different values.", "The cut breaks 5.4 Ag–Se (2.62 Å) and 5.4 Ag–Te (2.76 Å) bonds per nm², for the two new faces together.", "The slab's two sides differ, so its energy and stress are their means, and any pair of numbers is in the order of the terminations.", "The slab is bare and stoichiometric. A learned potential (PET-OMat) chose its cut.", "The values leave out spin–orbit coupling.", "The remaining notes are on the crystal's structure and ground state.", "r²SCAN+rVV10 puts Cu's and Ag's filled d levels too high, so such a compound's gap is typically 0.6 to 1.1 eV too narrow, and can close."], "caution": "Some of these results are doubtful; see the notes after them.", "structure": {"cell": {"a": 8.439, "b": 8.712, "c": 12.215}, "sites": [["Ag", "8b", 0.25, 0.25, 0], ["Cd", "4a", 0, 0, 0.2311], ["Si", "4a", 0, 0, 0.7289], ["Te", "8c", 0, 0.2275, 0.8553], ["Se", "8d", 0.2205, 0, 0.6175]], "relaxed_in": "r²SCAN+rVV10", "starting_structure": "a calculated one from the Open Quantum Materials Database", "slab": {"atoms": 32, "thickness_A": 24.4, "surface_cell": {"a": 6.06, "b": 6.06, "gamma": 91.8}}}, "values": {"mean_surface_energy_J_per_m2": null, "ionisation_energy_eV": null, "electron_affinity_eV": null}, "ground_state": {"method": "r²SCAN+rVV10", "program": "dft", "energy_above_hull_meV_per_atom": 70, "magnetic_order": "none"}, "notes_on_the_results": {"notes": ["As cut, the slab has an electric field inside, from a polar cut or from charge that passes between its sides, and it wasn't relaxed. Another termination of this face needn't have one. Such a field tilts a slab's levels, and makes its energy depend on its thickness. So its figures are unreliable, and none is given as a value."], "on_the_method": {"known_error": "None applies, since it gives no value."}}, "run_times": {"this_property": ["The learned potential PET-OMat, first guess at the structure, which DFT may not use (8 atoms): 13 s on 4 vCPUs (AMD EPYC).", "The learned potential PET-OMat, screening and relaxations of candidate slabs, 4 runs (at most 128 atoms): from 61 s (1 face) to 4.8 min (13 faces) on 16 vCPUs (AMD EPYC), summing to 8.7 min.", "r²SCAN+rVV10 single point, 26 runs: from 15 s (32 atoms, 6 k-points, cell with vacuum) to 7.2 min (96 atoms, 25 k-points, cell with vacuum) on 16 vCPUs (AMD EPYC), summing to 44 min.", "r²SCAN+rVV10 single point, 5 runs: from 20 s (8 atoms, 150 k-points) to 58 s (16 atoms, 80 k-points) on 4 vCPUs (AMD EPYC), summing to 3.0 min.", "r²SCAN+rVV10 relaxation in a fixed cell, 5 runs (cell with vacuum): from 36 s (24 atoms, 9 k-points, 6 steps) to 2.6 min (48 atoms, 8 k-points, 12 steps) on 16 vCPUs (AMD EPYC), summing to 6.7 min.", "r²SCAN+rVV10 single point with band energies, 2 runs (cell with vacuum): 74 s (40 atoms, 16 k-points, bands at 16 k-points) and 2.0 min (48 atoms, 15 k-points, bands at 17 k-points) on 16 vCPUs (AMD EPYC).", "r²SCAN+rVV10 single point with band energies, 2 runs (8 atoms, bands at 1 k-point): 12 s (75 k-points) and 14 s (5×5×5 k-mesh) on 4 vCPUs (AMD EPYC).", "HSE06 single point with band energies (8 atoms, 75 k-points, bands at 2 k-points): 30 s on 16 vCPUs (AMD EPYC).", "HSE06 single point (8 atoms, 75 k-points): 1.7 min on 16 vCPUs (AMD EPYC).", "HSE06 single point, 2 runs (6 k-points, cell with vacuum): 75 s (24 atoms) and 6.0 min (32 atoms) on 16 vCPUs.", "Together these used 19 vCPU-hours.", "These runs were for 6 cuts of its faces together."]}}